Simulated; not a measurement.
{"formula": "LiErS2", "space_group": "R-3m", "property": "band gap", "method": {"name": "HSE06, without phonons or spin–orbit coupling", "program": "our DFT code", "known_error": "In our tests on six semiconductors with 4f electrons in the core, HSE06's gap was narrower than the measured one, mostly an edge of absorption, by 0.35 eV on average and by up to 0.6."}, "notes": ["HSE06's band edges were sought on its k-mesh, at points where the ground state's bands lie at or near their edges, and where its own levels pointed to a narrower gap. So a place that symmetry doesn't fix is usually taken from those bands, and is only rough.", "Real 4f levels can lie within the gap, and absorb light below it.", "Coordinates of k are in the reciprocal axes of the conventional cell.", "The remaining notes are on the crystal's structure and ground state.", "Er is calculated as trivalent, with its 4f electrons held in the core, so their moment and levels are left out. Its PAW file is pslibrary's, regenerated with an added f projector that was set by agreement with VASP."], "caution": "The crystal's structure or ground state is in some doubt; see the notes after the results.", "values": {"band_gap_eV": 2.92, "gap_type": "indirect", "valence_top_at": "near k = (0.04, 0.03, 0)", "conduction_bottom_at": "zone-boundary point k = (0, 0.5, 1)", "least_direct_gap_eV": 4.08, "least_direct_gap_at": "zone-boundary point k = (0, 0.5, 1)"}, "structure": {"cell": {"a": 3.865, "c": 18.463}, "sites": [["Li", "3a", 0, 0, 0], ["Er", "3b", 0, 0, 0.5], ["S", "6c", 0, 0, 0.2493]], "relaxed_in": "r²SCAN", "starting_structure": "a calculated one from the Materials Project"}, "ground_state": {"method": "r²SCAN", "program": "our DFT code", "energy_above_hull_meV_per_atom": 0, "band_gap_eV": 2.4, "magnetic_order_without_4f_moments": "none"}, "notes_on_the_results": {"notes": ["The remaining notes are on the crystal's structure and ground state.", "Only estimates put some other structures of this formula higher, so one may still be lower. They rest partly on a stored DFT result in VASP's r²SCAN, shifted by a fit to the scale of our DFT code's r²SCAN, and partly on a structure that a learned potential relaxed, and DFT didn't."]}, "run_times": {"this_property": ["Our DFT code, HSE06 single point with band energies (4 atoms, 108 k-points, bands at 2 k-points): 47 s on 16 vCPUs (Intel Xeon)."]}}